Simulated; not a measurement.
{"formula": "GeSiO4", "space_group": "I-4", "property": "surface energy and band edges", "of": {"face": "(1 1 0)", "terminations": ["half a plane of O, with Ge at 0.46 Å beneath it as cut", "half a plane of O, with O at 0.90 Å and Si at 1.29 Å beneath it as cut"]}, "method": {"name": "r²SCAN on a slab", "program": "dft"}, "notes": ["The cut leaves half of one plane on each side, and a face that ends in a whole plane can have very different values.", "The cut breaks 5.7 Ge–O (1.74 Å) and 1.9 Si–O (1.62 Å) bonds per nm², for the two new faces together.", "The slab's two sides differ, so its energy and stress are their means, and any pair of numbers is in the order of the terminations.", "The slab is bare and stoichiometric. A learned potential (PET-OMat) chose its cut.", "The remaining notes are on the crystal's structure and ground state.", "The gap in r²SCAN is typically 20 to 30% too narrow, by our tests."], "caution": "Some of these results are doubtful; see the notes after them.", "structure": {"cell": {"a": 4.965, "c": 7.439}, "sites": [["Ge", "2a", 0, 0, 0], ["Si", "2c", 0, 0.5, 0.25], ["O", "8g", 0.1288, 0.2606, 0.1294]], "relaxed_in": "r²SCAN", "starting_structure": "a calculated one from the Alexandria database", "slab": {"atoms": 72, "thickness_A": 21.1, "surface_cell": {"a": 5.11, "b": 10.23, "gamma": 86.7}}}, "values": {"mean_surface_energy_J_per_m2": null, "ionisation_energy_eV": null, "electron_affinity_eV": null}, "ground_state": {"method": "r²SCAN", "program": "dft", "energy_above_hull_meV_per_atom": 50, "magnetic_order": "none"}, "notes_on_the_results": {"notes": ["As cut, the slab has an electric field inside, from a polar cut or from charge that passes between its sides, and it wasn't relaxed. Another termination of this face needn't have one. Such a field tilts a slab's levels, and makes its energy depend on its thickness. So its figures are unreliable, and none is given as a value."], "on_the_method": {"known_error": "None applies, since it gives no value."}}, "run_times": {"this_property": ["The learned potential PET-OMat, first guess at the structure, which DFT may not use (6 atoms): 10 s on 4 vCPUs (Intel Xeon).", "The learned potential PET-OMat, screening and relaxations of candidate slabs, 4 runs (at most 128 atoms): from 73 s (1 face) to 4.6 min (12 faces) on 16 vCPUs, summing to 9.7 min.", "r²SCAN relaxation in a fixed cell, 2 runs (30 atoms, 12 k-points, cell with vacuum): 31 s (6 steps) and 47 s (7 steps) on 4 vCPUs (AMD EPYC 9R45).", "r²SCAN relaxation in a fixed cell, 2 runs (12 k-points, cell with vacuum): 56 s (48 atoms, 11 steps) and 64 s (42 atoms, 12 steps) on 16 vCPUs (AMD EPYC).", "r²SCAN single point, 9 runs: from 7 s (6 atoms, 120 k-points) to 61 s (6 atoms, 1,936 k-points) on 4 vCPUs, summing to 3.0 min.", "r²SCAN single point, 13 runs: from 18 s (48 atoms, 15 k-points, cell with vacuum) to 4.1 min (72 atoms, 66 k-points, cell with vacuum) on 16 vCPUs (AMD EPYC), summing to 18 min.", "r²SCAN single point with band energies, 2 runs (cell with vacuum): 51 s (42 atoms, 12 k-points, bands at 29 k-points) and 56 s (48 atoms, 15 k-points, bands at 22 k-points) on 16 vCPUs (AMD EPYC).", "r²SCAN single point with band energies, 2 runs (6 atoms, bands at 1 k-point): 5 s (4×4×4 k-mesh) and 7 s (75 k-points) on 4 vCPUs (AMD EPYC).", "HSE06 single point with band energies (6 atoms, 4×4×4 k-mesh, bands at 1 k-point): 12 s on 16 vCPUs (Intel Xeon).", "HSE06 single point (30 atoms, 6 k-points, cell with vacuum): 3.8 min on 16 vCPUs (AMD EPYC).", "Together these used 9.8 vCPU-hours.", "These runs were for 5 cuts of its faces together."]}}